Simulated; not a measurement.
{"formula": "Ga2SnTe", "space_group": "I-42d", "property": "phonon spectrum", "method": {"name": "harmonic phonons by finite displacements in r²SCAN+rVV10", "program": "The DFT code for the forces and phonopy 4.13 for the interpolation, with our own scripts for the force constants and sums", "known_error": "In our tests of r²SCAN on insulators without moments, the highest optical frequency at Γ, without any longitudinal shift, was typically 1.3% from the measured one (91 crystals) and the entropy at 298 K 1.2% (62), with nine in ten within about 6 and 4%, but one soft polar mode was 30% too low."}, "notes": ["The force constants are from frozen waves at 4 distinct wavevectors, on a superlattice that is at least 12 Å across.", "The LO–TO splitting is from Born charges and ε∞ found by perturbation theory with r²SCAN.", "The optical frequencies at Γ are without the shift of the longitudinal modes.", "The sums over the modes are given whether or not the crystal survives to each temperature, and leave out anharmonicity and thermal expansion.", "An instability between the calculated wavevectors could be missed, as could a weak one to a uniform strain.", "The Debye temperature is that of a Debye spectrum with the same mean frequency, and can lie far from the usual one, which rests on the sound waves.", "The dispersion's lines are in the reciprocal axes of the conventional cell, and run from Γ up to the wave that doubles the primitive cell. A point with * is interpolated, which is least sure for the lowest branches, and can make a real mode imaginary. At ζ = 0 the longitudinal modes have their shift for that direction.", "Wavevectors q are in the reciprocal axes of the conventional cell.", "The values leave out spin–orbit coupling.", "The remaining notes are on the crystal's structure and ground state.", "The ground state's two gaps alone don't show whether spin–orbit coupling has inverted the bands.", "With spin–orbit coupling a gap in r²SCAN+rVV10 is usually too narrow, unless the bands are inverted, so it needn't be nearer the real one than the gap without."], "caution": "The crystal's structure or ground state is in some doubt; see the notes after the results.", "structure": {"cell": {"a": 6.16, "c": 12.425}, "sites": [["Ga", "8d", 0.2319, 0.25, 0.125], ["Sn", "4a", 0, 0, 0], ["Te", "4b", 0, 0, 0.5]], "relaxed_in": "r²SCAN+rVV10", "starting_structure": "a calculated one from the Alexandria database"}, "values": {"has_imaginary_modes": false, "highest_frequency_cm-1": 247, "optical_frequencies_at_gamma_cm-1": [48, 48, 69, 69, 74, 74, 122, 122, 130, 154, 159, 160, 160, 169, 201, 202, 202, 210, 236, 236, 246], "highest_longitudinal_frequency_at_gamma_cm-1": 247, "frequencies_at_zone_boundary_cm-1": {"q = (1/2, 1/2, 0)": [37, 37, 40, 40, 49, 49, 71, 71, 109, 109, 134, 134, 156, 156, 165, 165, 184, 184, 202, 202, 226, 226, 240, 240], "q = (0, 0, 1)": [43, 43, 46, 46, 51, 51, 52, 52, 91, 91, 138, 138, 156, 156, 166, 166, 194, 194, 198, 198, 230, 230, 237, 237], "q = (1/2, 0, 1/2)": [45, 52, 54, 57, 60, 65, 75, 75, 96, 96, 116, 119, 151, 154, 158, 158, 185, 189, 199, 204, 221, 230, 234, 239]}, "dispersion_cm-1": {"(ζ, 0, 0)": {"ζ = 0": [0, 0, 0, 48, 48, 69, 69, 73, 74, 123, 124, 130, 154, 159, 160, 165, 169, 201, 202, 205, 210, 236, 237, 246], "ζ = 1/4*": [26, 33, 45, 55, 59, 59, 62, 76, 76, 119, 121, 124, 154, 155, 159, 162, 179, 193, 201, 205, 212, 235, 236, 243], "ζ = 1/2*": [46, 51, 52, 53, 61, 69, 74, 74, 91, 108, 108, 119, 151, 153, 160, 160, 184, 188, 199, 207, 217, 233, 234, 238], "ζ = 3/4*": [47, 52, 52, 54, 55, 57, 58, 62, 93, 95, 125, 129, 155, 158, 161, 165, 189, 191, 198, 204, 225, 231, 235, 237], "ζ = 1": [43, 43, 46, 46, 51, 51, 52, 52, 91, 91, 138, 138, 156, 156, 166, 166, 194, 194, 198, 198, 230, 230, 237, 237]}, "(ζ, ζ, 0)": {"ζ = 0": [0, 0, 0, 48, 48, 69, 69, 73, 74, 123, 124, 130, 154, 159, 160, 165, 169, 201, 202, 205, 210, 236, 237, 246], "ζ = 1/8*": [16, 20, 36, 49, 58, 62, 63, 75, 76, 122, 123, 127, 154, 158, 159, 162, 175, 196, 202, 204, 212, 236, 236, 244], "ζ = 1/4*": [30, 41, 50, 51, 54, 67, 67, 70, 72, 121, 125, 125, 154, 157, 157, 163, 182, 188, 202, 203, 215, 234, 236, 242], "ζ = 3/8*": [41, 42, 42, 50, 50, 52, 61, 75, 93, 117, 131, 132, 155, 158, 161, 164, 184, 184, 201, 203, 220, 231, 238, 241], "ζ = 1/2": [37, 37, 40, 40, 49, 49, 71, 71, 109, 109, 134, 134, 156, 156, 165, 165, 184, 184, 202, 202, 226, 226, 240, 240]}, "(0, 0, ζ)": {"ζ = 0": [0, 0, 0, 48, 48, 69, 69, 74, 75, 123, 123, 130, 159, 160, 160, 163, 169, 201, 202, 202, 210, 236, 236, 247], "ζ = 1/4*": [12, 12, 24, 50, 50, 66, 66, 70, 71, 125, 125, 127, 160, 160, 161, 163, 173, 198, 201, 201, 215, 235, 235, 246], "ζ = 1/2*": [24, 24, 48, 51, 51, 60, 60, 61, 64, 120, 131, 131, 159, 159, 164, 164, 182, 195, 200, 200, 223, 233, 233, 245], "ζ = 3/4*": [36, 36, 49, 49, 53, 55, 55, 56, 71, 108, 136, 136, 157, 157, 165, 166, 189, 195, 199, 199, 231, 231, 231, 242], "ζ = 1": [43, 43, 46, 46, 51, 51, 52, 52, 91, 91, 138, 138, 156, 156, 166, 166, 194, 194, 198, 198, 230, 230, 237, 237]}}, "density_of_states": {"bin_width_cm-1": 20, "percent_of_modes": [0, 3, 19, 12, 2, 7, 7, 11, 6, 9, 9, 13, 2]}, "mean_frequency_cm-1": 134, "mean_frequency_by_element_cm-1": {"Ga": 151, "Sn": 127, "Te": 108}, "debye_temperature_of_the_mean_frequency_K": 257, "widest_gap_cm-1": 13, "branch_groups": [{"branches": 12, "range_cm-1": [0, 138], "kinetic_energy_percent": {"Te": 35, "Ga": 33, "Sn": 31}}, {"branches": 12, "range_cm-1": [151, 247], "kinetic_energy_percent": {"Ga": 67, "Sn": 19, "Te": 15}}], "zero_point_energy_meV_per_atom": 24.9, "vibrational_free_energy_meV_per_atom": {"50 K": 24, "100 K": 17, "200 K": -8, "298 K": -45, "600 K": -201, "1000 K": -467}, "vibrational_entropy_J_per_K_mol_atoms": {"50 K": 6.9, "100 K": 16.7, "200 K": 31.1, "298 K": 40.4, "600 K": 57.5, "1000 K": 70.1}, "isochoric_heat_capacity_J_per_K_mol_atoms": {"50 K": 10.3, "100 K": 18.0, "200 K": 22.7, "298 K": 23.9, "600 K": 24.7, "1000 K": 24.8}, "isochoric_specific_heat_at_298_K_J_per_g_K": 0.248, "mean_on_site_force_constant_N_per_m": {"Ga": 112, "Sn": 153, "Te": 104}, "rms_displacement_along_one_axis_at_298_K_Å": {"Ga": 0.122, "Sn": 0.115, "Te": 0.108}, "rms_displacement_along_one_axis_at_0_K_Å": {"Ga": 0.048, "Sn": 0.041, "Te": 0.04}, "rms_displacement_by_axis_at_298_K_Å": {"Ga": {"c": 0.122, "perpendicular to c": 0.122}, "Sn": {"c": 0.116, "perpendicular to c": 0.115}, "Te": {"c": 0.107, "perpendicular to c": 0.109}}}, "ground_state": {"method": "r²SCAN+rVV10", "program": "dft", "energy_above_hull_meV_per_atom": 41, "magnetic_order": "none"}, "notes_on_the_results": {"notes": ["The zone's boundary is listed only where a wave doubles the cell. The softest mode there has 39% of its kinetic energy on Ga, 33% on Te and 28% on Sn, and moves the atoms mostly perpendicular to c.", "The remaining notes are on the crystal's structure and ground state.", "In r²SCAN+rVV10, a gap as narrow as this crystal's is often half the real one, or less."]}, "run_times": {"this_property": ["r²SCAN+rVV10 single point (8 atoms, 256 k-points): 25 s on 4 vCPUs (AMD EPYC).", "r²SCAN+rVV10 single point, 30 runs: from 16 s (8 atoms, 256 k-points) to 44 s (16 atoms, 128 k-points) on 16 vCPUs (AMD EPYC), summing to 16 min.", "r²SCAN DFPT permittivity and Born charges with their ground state (8 atoms, 144 k-points, further k-points of its own for the field's response): 2.6 min on 4 vCPUs (AMD EPYC 9R45).", "phonopy, phonon spectrum and thermal properties from given force constants (8 atoms): 2 s on 4 vCPUs (AMD EPYC).", "phonopy, phonon density of states from given force constants (8 atoms): 2 s on 4 vCPUs (AMD EPYC).", "phonopy, phonon dispersion from given force constants (8 atoms): 2 s on 4 vCPUs (AMD EPYC).", "Together these used 4.5 vCPU-hours."]}}